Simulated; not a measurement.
{"formula": "Ta3N5", "space_group": "Cmcm", "property": "point defect", "of": {"defect": "Nb on Ta's site", "site": ["Ta", "8f", 0, 0.1334, 0.56]}, "method": {"name": "HSE06 supercell at one k-point, with the atoms relaxed from where r²SCAN left them after a search in PBEsol, and corrected for its size, with r²SCAN's changes of energy in a larger supercell of 160 atoms", "program": "VASP 6.6.1, with our DFT code for the band gap and the permittivities, and pydefect 0.10.1 for the correction", "known_error": "This sort of defect wasn't checked systematically, but donors' levels deeper than 0.1 eV were 0.3 eV from measured ones on average, and anion vacancies' 0.5 eV; those tests had no larger supercell and no relaxation in the hybrid."}, "notes": ["Where Nb has a partly filled d or f shell, its levels are less sure, since its starting structures and spins are r²SCAN's, and a hybrid too can misplace such a shell.", "An electron that might trap itself beside it wasn't sought. Only the nearest neighbours are listed, so longer bonds may be left out. An element's sites are numbered in the order in which the structure lists them.", "The remaining notes are on the crystal's structure and ground state.", "The gap in r²SCAN is typically 20 to 30% too narrow, by our tests."], "values": {"host_band_gap_eV": 2.24, "stable_charges": [0], "transition_levels": []}, "structure": {"cell": {"a": 3.873, "b": 10.26, "c": 10.296}, "sites": [["Ta", "4c", 0, 0.1968, 0.25], ["Ta", "8f", 0, 0.1334, 0.56], ["N", "4c", 0, 0.7631, 0.25], ["N", "8f", 0, 0.047, 0.1188], ["N", "8f", 0, 0.3079, 0.0741]], "relaxed_in": "r²SCAN", "starting_structure": "a measured one from the Crystallography Open Database"}, "ground_state": {"method": "r²SCAN", "program": "our DFT code", "energy_above_hull_meV_per_atom": 0, "magnetic_order": "none"}, "notes_on_the_results": {"notes": ["Charges from +2 to −2 were calculated, in a supercell of 80 atoms whose images lie 10.3 Å apart. There, at one mean-value k-point, away from Γ, VASP relaxed 66 defect structures with PBEsol, and then, with r²SCAN, the best at each charge that the defect held. A relaxation stops, often at its first step in the second functional, once it is predicted to gain under 4 meV more in the first or 8 meV in the second, and that gain is counted. One that runs out of steps may have up to 50 meV left. The size correction (after Kumagai and Oba) uses a static permittivity of 33 to 56 by axis. Each of two sites of Ta had its own search through the charges. The numbers here are for the site Ta2, on which the defect costs least in r²SCAN, to within 0.1 eV, in mid-gap.", "VASP then relaxed the perfect cell and five of the defect's structures in HSE06, on the same lattice. The perfect cell's atoms moved by up to 0.01 Å, which gained 0.02 eV, and the defect's structures were given the same moves beforehand. The valence-band top is the perfect cell's highest level, moved by r²SCAN's step from its k-point to the true top, and the gap of 2.2 eV is HSE06's by our DFT code. These values leave out spin–orbit coupling, which hardly changes the ground state's gap.", "With r²SCAN, VASP also relaxed the states that are stable or nearly so in a larger supercell, of 160 atoms whose images lie 12.9 Å apart, and corrected them likewise. That changed their energies by 0.00 eV at 0. HSE06 wasn't run in that cell, and its energies at those charges are given the same changes.", "The defect is neutral at every Fermi level, with no level found in the gap. No positive state was found to be stable in the gap (though the crossing (+2/0) lies only 0.13 eV inside the valence band). No negative state was found to be stable in the gap (though the crossing (0/−1) lies only 0.23 eV inside the conduction band).", "Counting from the valence-band top, the study from r²SCAN's energies, in the same gap, has no level in the gap.", "At a charge of 0, it has 6 N at 1.94 to 2.29 Å, where Ta had 6 N at 1.95 to 2.25 Å.", "At a charge of +2 it can rearrange, but the best such structure that was found misses being stable by 0.25 eV where it comes nearest: it has 6 N at 1.91 to 2.25 Å, where Ta had 6 N at 1.95 to 2.25 Å, and lies 0.3 Å off the site, and one N atom has moved 0.8 Å off its site.", "The defect's own relaxation in HSE06 gained 0.01 eV at +2, 0.01 eV at +1, 0.00 eV at 0, 0.03 eV at −1 and 0.03 eV at −2.", "The levels on the other site are only for information, and are from r²SCAN's energies in the first supercell, counted from HSE06's valence-band top. On Ta1 it costs 0.03 eV more in mid-gap, and has (+4/0) unsettled at 0.51 eV. So a lower state on another site may have been missed."]}, "run_times": {"this_property": ["Our DFT code, r²SCAN single point (16 atoms, 48 k-points): 7 s on 4 vCPUs (AMD EPYC).", "Our DFT code, HSE06 single point with band energies (16 atoms, 81 k-points, bands at 10 k-points): 2.4 min on 16 vCPUs (AMD EPYC).", "Our DFT code, r²SCAN single point with band energies (16 atoms, 96 k-points, bands at 4 k-points): 10 s on 4 vCPUs (AMD EPYC).", "Our DFT code, r²SCAN DFPT Γ-point phonons, permittivity and Born charges with their ground state (16 atoms, 80 k-points, further k-points of its own for the field's response): 58 s on 16 vCPUs (Intel Xeon).", "pydefect, finite-size charge corrections, 84 runs: 2 to 4 s each on 4 vCPUs, summing to 3.3 min.", "Its runs, timed or not, include those on the perfect crystal, and the semilocal search for the defect's structures."]}}